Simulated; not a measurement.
{"material": "amorphous Al₅₁Y₄₉ oxynitride with 43% N", "family": "amorphous high-κ oxides", "design": {"base": "Al", "second": "Y", "second_percent": 49, "third": null, "third_percent": 0, "fourth": null, "fourth_percent": 0, "nitrogen": 43}, "nominal_atomic_percent": {"Al": 22.82, "N": 23.76, "O": 31.49, "Y": 21.93}, "method": "One cell of this glass, which learned potentials quenched from the melt and DFT then relaxed. One cell's values scatter about the glass's. Springs kept the hot anions from pairing. So fast a quench leaves more disorder than a real glass has, and the composition may really crystallise or unmix. VASP then calculated the cells in r²SCAN+rVV10 at one k-point, without spin. A cell counts as relaxed if no force is over 0.15 eV/Å. A learned potential proposes how the ions follow a strain or a field, and directions in which it slides are pinned. That can leave one cell's modulus a fifth too high. The moduli are Voigt's averages, an upper bound. Neighbours are counted within 1.32 times the cation's usual distance to its three nearest anions, and their means are over the cations. The mean bond length averages each kind of bond's median. The formation energy is from the elements' crystals and molecules, whose runs had their own cutoff and k-meshes, with no correction. The electrons' responses are plain r²SCAN's. The spectrum is of independent electrons on a finer mesh, with the empty bands raised by HSE06's shift. Tauc's line is fitted where α is 30,000 to 200,000 per cm, and no gap is given where it ends well below the cells' lowest transitions. The index is at 633 nm, from ε∞ in a finite field, with that spectrum's dispersion.", "check_against_measurements": {"summary": "Against measurements on dense films and bulk glasses of oxides and oxynitrides, this method's mean error, and its root-mean-square error in a change, were: density 1% low and 5% (45 cases); Young's modulus 18% low and 21% (29 cases); index 1% high and 3% (34 cases); dielectric constant κ 3% low and 37% (76 cases); Tauc gap 13% low and 23% (31 cases, and 1 with no value). Over amorphous materials of all sorts, they were 1% high and 2% for 50 bond lengths, and 1% high and 13% for 53 coordination numbers. No formation energy or thermal conductivity was compared.", "properties": {"density": {"bar": "met", "least_change_taken_as_resolved": "12%"}, "Young's modulus": {"bar": "missed, with an error in a change of 21% (23% among films), against a bar of 11% and 64% for predicting no change", "least_change_taken_as_resolved": "26%"}, "refractive index": {"bar": "missed, with an error in a change of 4.1% among films, against a bar of 3.5% and 19% for predicting no change", "least_change_taken_as_resolved": "7%"}, "dielectric constant κ": {"bar": "missed, with an error in a change of 37% (45% among films), against a bar of 15% and 90% for predicting no change", "least_change_taken_as_resolved": "57%"}, "Tauc gap": {"bar": "missed, with an error in a change of 23%, against a bar of 9% and 39% for predicting no change", "least_change_taken_as_resolved": "26%"}, "mean bond length": {"bar": "missed, with an error in a change of 2.7% among films, against a bar of 2% and 22% for predicting no change", "least_change_taken_as_resolved": "4%"}, "mean coordination number": {"bar": "missed, with an error in a change of 13% (15% among films), against a bar of 10% and 69% for predicting no change", "least_change_taken_as_resolved": "17%"}}}, "atoms_in_the_cell": {"Al": 24, "N": 24, "O": 33, "Y": 22}, "density_g_per_cm3": 4.315, "youngs_modulus_gpa": 152.54, "mean_coordination": 5.13, "mean_bond_length_angstrom": 2.15, "formation_energy_ev_per_atom": -2.632, "bulk_modulus_gpa": 118.535, "shear_modulus_gpa": 59.33, "failures": [], "structure_from_the_learned_potential": {"cubic_cell_side_angstrom": 11.03, "positions_angstrom": {"Al": [[7.173, 0.362, 8.972], [10.561, 10.903, 5.684], [6.128, 6.419, 1.249], [4.721, 0.109, 10.08], [8.347, 6.844, 10.707], [8.833, 8.25, 5.381], [10.87, 8.897, 3.449], [1.997, 4.992, 9.887], [0.204, 6.737, 9.839], [1.556, 1.009, 3.15], [9.66, 7.001, 2.185], [4.007, 5.537, 2.637], [9.311, 1.882, 7.407], [8.015, 9.943, 0.379], [0.566, 8.205, 6.369], [10.504, 2.696, 4.812], [8.074, 3.888, 5.746], [4.117, 8.826, 0.794], [4.179, 0.687, 7.007], [6.385, 5.654, 8.462], [5.82, 3.312, 3.135], [1.641, 7.071, 1.623], [2.283, 1.464, 10.96], [4.729, 0.491, 4.131]], "N": [[8.876, 10.109, 5.716], [7.36, 5.04, 7.015], [8.067, 6.325, 1.447], [9.702, 10.623, 0.315], [9.248, 8.056, 3.625], [3.772, 9.509, 10.166], [9.542, 6.0, 9.716], [7.762, 2.222, 6.512], [0.134, 8.122, 1.79], [9.974, 7.446, 6.631], [9.756, 4.365, 5.196], [1.333, 0.585, 9.5], [10.791, 1.598, 6.268], [9.952, 3.118, 8.633], [1.975, 3.265, 10.515], [6.477, 10.602, 10.532], [5.428, 9.847, 4.291], [2.96, 0.449, 4.092], [1.359, 6.11, 0.13], [5.789, 8.227, 1.021], [9.64, 2.902, 0.976], [1.142, 0.909, 1.349], [4.221, 1.474, 0.137], [0.92, 2.753, 3.625]], "O": [[8.972, 0.393, 8.447], [3.112, 2.058, 7.09], [2.301, 5.936, 2.872], [3.736, 10.062, 6.935], [0.095, 10.689, 3.84], [4.587, 5.459, 0.963], [3.576, 5.076, 9.117], [5.313, 0.868, 8.439], [6.097, 4.014, 9.217], [7.692, 10.58, 2.09], [1.755, 4.734, 5.884], [7.129, 7.722, 5.288], [5.24, 1.261, 5.713], [6.612, 3.521, 1.553], [9.001, 2.021, 3.852], [0.296, 8.515, 9.497], [5.433, 7.051, 7.871], [5.844, 1.552, 3.213], [2.869, 8.449, 1.943], [4.169, 7.367, 5.437], [6.728, 6.296, 10.138], [7.59, 1.85, 10.052], [4.204, 3.928, 3.357], [1.999, 7.814, 7.237], [8.237, 8.544, 10.288], [6.955, 4.051, 4.285], [0.398, 9.9, 6.878], [10.496, 5.419, 2.498], [4.521, 4.399, 6.18], [1.014, 8.131, 4.619], [5.554, 6.383, 3.077], [6.989, 9.702, 8.044], [0.966, 5.583, 8.543]], "Y": [[3.23, 9.004, 4.269], [7.51, 0.701, 4.929], [3.133, 5.998, 7.158], [0.679, 9.803, 0.319], [9.912, 5.309, 7.575], [1.224, 2.403, 8.138], [5.654, 8.891, 6.419], [2.125, 9.646, 8.447], [5.98, 8.45, 9.69], [10.155, 1.398, 10.198], [6.45, 1.291, 1.008], [4.453, 3.742, 10.647], [0.44, 5.686, 4.474], [5.808, 3.008, 7.291], [2.9, 3.074, 5.051], [8.664, 4.146, 2.642], [0.707, 3.774, 1.411], [5.888, 5.901, 5.286], [8.336, 3.887, 10.213], [6.871, 8.619, 3.098], [9.377, 9.232, 8.202], [9.855, 0.85, 2.192]]}}, "structure_relaxed_by_dft": {"cubic_cell_side_angstrom": 11.01, "positions_angstrom": {"Al": [[7.161, 0.362, 8.945], [10.559, 10.89, 5.668], [6.11, 6.401, 1.253], [4.716, 0.103, 10.069], [8.325, 6.824, 10.681], [8.814, 8.237, 5.37], [10.84, 8.881, 3.444], [2.03, 4.993, 9.891], [0.206, 6.712, 9.809], [1.549, 1.005, 3.144], [9.64, 6.984, 2.175], [3.988, 5.523, 2.637], [9.308, 1.873, 7.391], [8.008, 9.924, 0.369], [0.566, 8.191, 6.362], [10.48, 2.692, 4.793], [8.047, 3.872, 5.734], [4.103, 8.813, 0.81], [4.156, 0.685, 6.986], [6.354, 5.633, 8.452], [5.799, 3.309, 3.127], [1.642, 7.067, 1.629], [2.296, 1.463, 10.943], [4.724, 0.501, 4.12]], "N": [[8.882, 10.09, 5.679], [7.346, 5.021, 7.013], [8.049, 6.304, 1.437], [9.69, 10.6, 0.307], [9.226, 8.022, 3.617], [3.766, 9.489, 10.154], [9.522, 5.985, 9.683], [7.748, 2.209, 6.509], [0.13, 8.105, 1.791], [9.956, 7.424, 6.61], [9.724, 4.357, 5.178], [1.353, 0.61, 9.469], [10.781, 1.601, 6.251], [9.949, 3.108, 8.614], [1.992, 3.27, 10.521], [6.475, 10.581, 10.504], [5.422, 9.837, 4.277], [2.952, 0.485, 4.109], [1.369, 6.124, 0.123], [5.772, 8.211, 1.03], [9.628, 2.897, 0.975], [1.159, 0.886, 1.341], [4.223, 1.46, 0.162], [0.902, 2.742, 3.596]], "O": [[8.963, 0.388, 8.427], [3.111, 2.072, 7.078], [2.281, 5.914, 2.87], [3.702, 10.041, 6.887], [0.116, 10.669, 3.827], [4.556, 5.471, 0.96], [3.596, 5.052, 9.099], [5.291, 0.856, 8.42], [6.096, 3.999, 9.208], [7.675, 10.553, 2.077], [1.719, 4.706, 5.892], [7.112, 7.721, 5.295], [5.234, 1.254, 5.707], [6.571, 3.525, 1.534], [8.985, 2.013, 3.84], [0.296, 8.492, 9.475], [5.411, 7.02, 7.836], [5.844, 1.552, 3.207], [2.85, 8.451, 1.956], [4.147, 7.357, 5.416], [6.707, 6.292, 10.11], [7.579, 1.845, 10.019], [4.173, 3.903, 3.332], [1.998, 7.796, 7.221], [8.227, 8.522, 10.273], [6.931, 4.041, 4.279], [0.402, 9.883, 6.863], [10.471, 5.404, 2.493], [4.505, 4.393, 6.16], [1.007, 8.122, 4.613], [5.544, 6.345, 3.078], [6.971, 9.681, 8.016], [0.982, 5.541, 8.539]], "Y": [[3.19, 9.017, 4.31], [7.499, 0.695, 4.914], [3.125, 5.975, 7.145], [0.69, 9.774, 0.329], [9.883, 5.291, 7.545], [1.24, 2.469, 8.133], [5.622, 8.874, 6.411], [2.116, 9.639, 8.435], [5.956, 8.432, 9.674], [10.161, 1.395, 10.178], [6.449, 1.283, 1.002], [4.478, 3.724, 10.656], [0.419, 5.688, 4.476], [5.78, 2.99, 7.284], [2.881, 3.058, 5.032], [8.636, 4.145, 2.63], [0.721, 3.783, 1.426], [5.881, 5.897, 5.287], [8.335, 3.87, 10.171], [6.858, 8.605, 3.089], [9.36, 9.216, 8.194], [9.842, 0.854, 2.183]]}}, "run_times": ["melt and quench on the learned potential PET-MAD-S 1.6 (with VASP's single points, to correct its pressure), 6 runs (96 to 103 atoms): 6,403 to 7,623 s each on 4 vCPUs (AMD EPYC).", "r²SCAN+rVV10 relaxation in VASP, 6 runs (96 to 103 atoms): 308 to 1,053 s each on 16 vCPUs (AMD EPYC).", "r²SCAN response to a field in VASP, 4 runs (96 to 103 atoms): 1,475 to 2,536 s each on 16 vCPUs (AMD EPYC).", "r²SCAN+rVV10 force constants in VASP, 4 runs (96 to 103 atoms): 494 to 879 s each on 16 vCPUs (AMD EPYC).", "r²SCAN+rVV10 elastic constants in VASP, 6 runs (96 to 103 atoms): 1,014 to 1,592 s each on 16 vCPUs (AMD EPYC).", "HSE06 levels in VASP, 4 runs (96 to 103 atoms): 113 to 420 s each on 16 vCPUs (AMD EPYC, Intel Xeon).", "r²SCAN optical spectrum in VASP, 4 runs (96 to 103 atoms): 840 to 1,055 s each on 16 vCPUs (AMD EPYC)."]}